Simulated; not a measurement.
{"material": "amorphous Si₄₀As₂₄Se₃₆", "family": "infrared chalcogenide glasses", "design": {"base": "Se", "second": "Si", "second_percent": 40, "third": "As", "third_percent": 24, "fourth": null, "fourth_percent": 0}, "nominal_atomic_percent": {"As": 24.0, "Se": 36.0, "Si": 40.0}, "method": "One cell of this glass, which learned potentials quenched from the melt and DFT then relaxed. One cell's values scatter about the glass's. The melts were cooled under a load, which was chosen to bring six trial glasses near their measured densities. So fast a quench leaves more disorder than a real glass has, and the composition may really crystallise or unmix. VASP then calculated the cells in r²SCAN+rVV10 at one k-point, without spin. A cell counts as relaxed if no force is over 0.15 eV/Å. A learned potential proposes how the ions follow a strain or a field, and directions in which it slides are pinned. That can leave one cell's modulus a fifth too high. The moduli are Voigt's averages, an upper bound. Neighbours are counted within 0.4 Å of the sum of their covalent radii but not across four-membered rings, and their means are over the atoms. The mean bond length averages each kind of bond's median. The formation energy is from the elements' crystals and molecules, whose runs had their own cutoff and k-meshes, with no correction. The electrons' responses are plain r²SCAN's. The spectrum is of independent electrons on a finer mesh, with the empty bands raised by HSE06's shift. Tauc's line is fitted where α is 100,000 to 400,000 per cm. The index is at 1550 nm, from that spectrum alone. The index leaves out the defects' absorption, below the Tauc gap or under 0.25 eV in r²SCAN. A nearly gapless cell's index can be a fifth from the others'.", "check_against_measurements": {"summary": "Against measurements on chalcogenide films and glasses, this method's mean error, and its root-mean-square error in a change, were: density 3% low and 4% (32 cases, and 1 with no value); Young's modulus 14% low and 20% (32 cases); index 7% high and 11% (18 cases); dielectric constant κ 4% high and 24% (8 cases, and 2 with no value); Tauc gap 22% low and 29% (27 cases). Over amorphous materials of all sorts, they were 1% high and 2% for 50 bond lengths, and 1% high and 13% for 53 coordination numbers. Between like materials the Tauc gap did no better than predicting no change. There were too few cases to judge dielectric constant κ. No formation energy or thermal conductivity was compared.", "properties": {"density": {"bar": "met", "least_change_taken_as_resolved": "10%"}, "Young's modulus": {"bar": "missed, with an error in a change of 20%, against a bar of 13% and 44% for predicting no change", "least_change_taken_as_resolved": "22%"}, "refractive index": {"bar": "missed, with an error in a change of 11%, against a bar of 3.5% and 22% for predicting no change", "least_change_taken_as_resolved": "13%"}, "mean bond length": {"bar": "missed, with an error in a change of 2.7% among films, against a bar of 2% and 22% for predicting no change", "least_change_taken_as_resolved": "4%"}, "mean coordination number": {"bar": "missed, with an error in a change of 13% (15% among films), against a bar of 10% and 69% for predicting no change", "least_change_taken_as_resolved": "17%"}}, "failed": {"Tauc gap, between like materials": "an error in a change of 29%, against a bar of 9% and 24% for predicting no change"}}, "atoms_in_the_cell": {"As": 24, "Se": 36, "Si": 40}, "density_g_per_cm3": 3.472, "youngs_modulus_gpa": 30.84, "mean_coordination": 3.04, "mean_bond_length_angstrom": 2.348, "formation_energy_ev_per_atom": -0.17, "bulk_modulus_gpa": 19.915, "shear_modulus_gpa": 12.417, "failures": [], "structure_from_the_learned_potential": {"cubic_cell_side_angstrom": 13.902, "positions_angstrom": {"As": [[10.261, 8.337, 0.359], [3.652, 3.696, 6.516], [7.238, 13.402, 0.62], [1.274, 1.232, 2.029], [5.13, 2.282, 2.173], [0.339, 4.957, 5.723], [7.109, 4.718, 7.807], [5.054, 12.59, 3.855], [8.071, 10.43, 2.166], [12.489, 8.751, 13.357], [8.881, 13.756, 4.465], [11.651, 2.288, 3.929], [13.849, 4.749, 1.704], [7.368, 8.469, 8.982], [3.249, 5.437, 11.942], [8.26, 3.53, 5.988], [0.134, 11.966, 0.417], [2.68, 7.829, 11.781], [3.793, 1.307, 9.191], [12.255, 11.795, 2.1], [6.784, 5.0, 13.801], [5.415, 2.151, 5.797], [4.227, 5.871, 9.042], [3.349, 3.508, 0.914]], "Se": [[3.545, 11.506, 10.34], [1.963, 12.339, 7.266], [9.386, 4.921, 2.608], [1.054, 4.661, 12.594], [8.377, 1.618, 0.436], [7.494, 0.441, 8.25], [13.863, 11.15, 10.904], [1.116, 8.36, 1.608], [11.523, 2.554, 7.253], [1.202, 0.93, 12.103], [3.065, 7.743, 4.651], [7.668, 10.098, 12.212], [10.569, 6.188, 7.907], [1.836, 11.722, 3.909], [3.61, 12.611, 0.554], [0.178, 6.622, 9.433], [0.967, 3.047, 9.045], [1.895, 8.922, 7.922], [5.12, 10.398, 7.058], [12.028, 1.67, 0.292], [5.814, 5.178, 3.536], [7.848, 3.361, 10.921], [6.562, 8.658, 4.671], [10.798, 9.622, 10.054], [4.538, 7.528, 1.133], [12.333, 0.197, 9.564], [9.212, 11.198, 6.991], [5.109, 1.474, 12.434], [13.533, 9.22, 5.05], [12.319, 12.557, 5.663], [4.99, 8.473, 11.71], [10.271, 8.188, 4.809], [11.922, 3.883, 10.853], [10.594, 12.101, 13.012], [0.783, 1.082, 6.045], [9.387, 6.604, 11.655]], "Si": [[2.24, 3.986, 4.616], [2.769, 7.093, 2.476], [2.484, 13.302, 9.293], [8.258, 7.33, 5.349], [7.341, 5.534, 11.542], [13.279, 8.072, 3.092], [5.156, 6.89, 4.947], [11.113, 4.622, 4.098], [1.74, 12.8, 1.921], [5.952, 6.999, 10.221], [12.724, 2.422, 9.336], [0.427, 13.373, 10.499], [10.051, 10.048, 3.448], [8.861, 8.684, 10.826], [13.46, 11.316, 4.108], [4.345, 1.008, 4.04], [13.103, 5.745, 3.702], [5.085, 0.508, 0.624], [5.245, 0.515, 7.561], [6.932, 2.762, 12.945], [10.377, 4.518, 6.376], [2.094, 1.678, 4.257], [11.79, 9.453, 1.837], [10.215, 11.835, 5.016], [5.084, 5.585, 6.88], [13.231, 2.795, 5.618], [0.173, 4.642, 10.517], [7.945, 5.23, 4.349], [2.39, 7.361, 9.484], [8.335, 6.762, 7.62], [13.15, 2.502, 2.132], [3.227, 10.738, 8.239], [7.371, 12.676, 2.937], [7.804, 12.923, 6.468], [13.898, 0.409, 0.032], [4.481, 5.443, 0.113], [2.205, 4.835, 2.47], [5.52, 12.491, 6.204], [11.851, 10.516, 11.922], [9.209, 10.436, 13.901]]}}, "structure_relaxed_by_dft": {"cubic_cell_side_angstrom": 14.023, "positions_angstrom": {"As": [[10.841, 8.586, 0.226], [3.729, 3.77, 6.631], [7.211, 13.547, 0.623], [1.503, 1.56, 2.223], [5.165, 2.302, 2.258], [0.371, 4.934, 5.798], [7.136, 4.708, 7.874], [5.057, 12.725, 3.955], [8.108, 10.526, 2.138], [12.875, 9.274, 13.031], [8.913, 13.919, 4.4], [11.797, 2.292, 3.947], [13.937, 4.736, 1.766], [7.404, 8.476, 9.135], [3.239, 5.497, 12.117], [8.329, 3.611, 6.013], [0.036, 11.173, 0.204], [2.706, 7.904, 11.901], [3.802, 1.333, 9.183], [12.401, 11.568, 1.956], [6.824, 5.086, 13.926], [5.512, 2.266, 5.864], [4.298, 5.826, 9.206], [3.418, 3.566, 0.984]], "Se": [[3.405, 11.658, 10.45], [2.135, 12.384, 7.207], [9.537, 5.15, 2.73], [1.039, 4.674, 12.712], [8.347, 1.663, 0.502], [7.62, 0.587, 8.256], [13.797, 11.331, 10.505], [0.986, 8.331, 1.666], [11.611, 2.618, 7.298], [1.123, 0.539, 12.313], [3.072, 7.821, 4.678], [7.804, 9.937, 12.49], [10.603, 6.205, 8.029], [1.709, 12.011, 3.57], [3.577, 12.828, 0.599], [0.311, 6.667, 9.488], [0.997, 3.024, 9.181], [2.135, 8.969, 7.988], [5.43, 10.697, 7.385], [12.291, 1.116, 0.526], [5.905, 5.313, 3.607], [7.873, 3.365, 11.063], [6.57, 8.775, 4.83], [10.751, 9.653, 9.971], [4.472, 7.601, 1.171], [12.413, 0.319, 9.575], [9.331, 11.487, 7.037], [5.089, 1.601, 12.604], [13.793, 9.38, 5.115], [12.403, 12.687, 5.485], [5.032, 8.465, 11.873], [10.263, 8.398, 5.186], [12.061, 4.031, 10.881], [10.533, 12.291, 12.853], [0.748, 1.06, 6.145], [9.515, 6.561, 11.678]], "Si": [[2.312, 4.026, 4.74], [2.716, 7.116, 2.517], [2.51, 13.481, 9.231], [8.256, 7.447, 5.554], [7.435, 5.552, 11.67], [13.378, 8.072, 3.281], [5.166, 6.987, 5.035], [11.238, 4.624, 4.19], [1.583, 13.346, 1.679], [6.008, 6.997, 10.375], [12.837, 2.53, 9.383], [0.413, 13.543, 10.4], [9.948, 10.098, 3.625], [8.939, 8.656, 10.951], [13.583, 11.404, 3.993], [4.397, 1.051, 4.174], [13.247, 5.722, 3.812], [5.064, 0.566, 0.647], [5.32, 0.621, 7.606], [6.943, 2.835, 13.105], [10.454, 4.568, 6.45], [2.146, 1.71, 4.436], [11.678, 9.37, 2.259], [10.248, 12.012, 4.997], [5.12, 5.678, 6.989], [13.348, 2.78, 5.665], [0.233, 4.683, 10.603], [8.031, 5.382, 4.453], [2.518, 7.405, 9.586], [8.349, 6.759, 7.783], [13.364, 2.4, 2.144], [3.37, 10.864, 8.34], [7.373, 12.799, 2.949], [7.895, 13.183, 6.483], [13.934, 13.559, 13.981], [4.515, 5.523, 0.15], [2.185, 4.831, 2.537], [5.616, 12.702, 6.289], [11.829, 10.818, 11.638], [9.45, 10.536, 14.009]]}}, "run_times": ["melt and quench on a learned NEP in LAMMPS, and an anneal on PET-MAD-S 1.6, 6 runs (100 atoms): 1,174 to 1,411 s each on 4 vCPUs (AMD EPYC).", "r²SCAN+rVV10 relaxation in VASP, 6 runs (100 atoms): 239 to 1,836 s each on 16 vCPUs (AMD EPYC, Intel Xeon).", "r²SCAN response to a field in VASP, 4 runs (100 atoms): 1,547 to 1,639 s each on 16 vCPUs (AMD EPYC).", "r²SCAN+rVV10 force constants in VASP, 4 runs (100 atoms): 443 to 770 s each on 16 vCPUs (AMD EPYC, Intel Xeon).", "r²SCAN+rVV10 elastic constants in VASP, 6 runs (100 atoms): 708 to 1,262 s each on 16 vCPUs (AMD EPYC, Intel Xeon).", "HSE06 levels in VASP, 4 runs (100 atoms): 86 to 174 s each on 16 vCPUs (AMD EPYC, Intel Xeon).", "r²SCAN optical spectrum in VASP, 4 runs (100 atoms): 341 to 521 s each on 16 vCPUs (AMD EPYC, Intel Xeon)."]}